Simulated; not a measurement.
{"formula": "CuAl2AsSe2", "space_group": "I-4m2", "property": "infrared spectrum", "method": {"name": "r²SCAN, from the harmonic vibrations at Γ and the Born charges", "program": "dft", "known_error": "In our tests of r²SCAN on 200 measured infrared and Raman lines of 41 crystals, half of the frequencies were within 1.6% and nine in ten within 7%, soft ones worst, but no intensity was compared with a measurement."}, "notes": ["By symmetry, the optical modes are 2A1, seen in Raman spectra alone; and 3B2 + 5E, seen in both Raman and infrared spectra.", "Only a few kinds of bond are examined in naming a mode's motion, so it may also stretch others.", "The lines are at their harmonic, transverse frequencies. Stability away from Γ wasn't calculated. Intensities are areas, averaged over directions and for a mole of the formula as it's written. A relative one has the largest as 100, and is null where symmetry forbids the line. Brackets give the direction of the field that is absorbed. Only the main shares of the kinetic energy are given.", "The remaining notes are on the crystal's structure and ground state.", "r²SCAN puts Cu's and Ag's filled d levels too high, so such a compound's gap is typically 0.6 to 1.1 eV too narrow, and can close."], "structure": {"cell": {"a": 3.954, "c": 16.907}, "sites": [["Cu", "2a", 0, 0, 0], ["Al", "4e", 0, 0, 0.3344], ["As", "2c", 0, 0.5, 0.25], ["Se", "4f", 0, 0.5, 0.5819]], "relaxed_in": "r²SCAN", "starting_structure": "a calculated one, made by putting other elements into a structure from the Materials Project or the Crystallography Open Database and relaxing it with the learned potential PET-OMat"}, "values": {"infrared_active_lines": 8, "strongest_line_cm-1": 349, "its_intensity_km_per_mol": 711, "total_intensity_km_per_mol": 1632, "highest_polar_longitudinal_frequency_cm-1": 408, "lines": [{"frequency_cm-1": 66, "symmetry": "E (⊥ c)", "relative_intensity": 0, "raman_active": true, "kinetic_energy": "Cu 40%, Se 35%"}, {"frequency_cm-1": 97, "symmetry": "E (⊥ c)", "relative_intensity": 0, "raman_active": true, "kinetic_energy": "Se 37%, As 35%, Al 28%"}, {"frequency_cm-1": 138, "symmetry": "B2 (∥ c)", "relative_intensity": 2, "raman_active": true, "kinetic_energy": "Cu 75%, As 20%", "motion": "stretches Cu–Se"}, {"frequency_cm-1": 163, "symmetry": "A1", "relative_intensity": null, "raman_active": true, "kinetic_energy": "Se 92%"}, {"frequency_cm-1": 184, "symmetry": "E (⊥ c)", "relative_intensity": 7, "raman_active": true, "kinetic_energy": "Se 57%, Cu 41%", "motion": "stretches Cu–Se"}, {"frequency_cm-1": 202, "symmetry": "B2 (∥ c)", "relative_intensity": 3, "raman_active": true, "kinetic_energy": "Se 49%, As 43%"}, {"frequency_cm-1": 313, "symmetry": "E (⊥ c)", "relative_intensity": 55, "raman_active": true, "kinetic_energy": "Al 74%, Se 25%", "motion": "stretches Al–Se"}, {"frequency_cm-1": 349, "symmetry": "E (⊥ c)", "relative_intensity": 100, "raman_active": true, "kinetic_energy": "Al 72%, As 27%"}, {"frequency_cm-1": 379, "symmetry": "B2 (∥ c)", "relative_intensity": 63, "raman_active": true, "kinetic_energy": "Al 79%, As 16%", "motion": "stretches Al–Se"}, {"frequency_cm-1": 406, "symmetry": "A1", "relative_intensity": null, "raman_active": true, "kinetic_energy": "Al 92%", "motion": "stretches Al–Se"}]}, "ground_state": {"method": "r²SCAN", "program": "dft", "energy_above_hull_meV_per_atom": 13, "magnetic_order": "none"}, "notes_on_the_results": {"notes": ["The Born charges, as means over directions and each element's atoms, are 0.85 for Cu, 2.34 for Al, −2.04 for As and −1.75 for Se. A line's dipole needn't follow from the mean Born charges, since their principal values run from −2.34 to −1.26 for Se."]}, "run_times": {"this_property": ["r²SCAN DFPT Γ-point phonons, permittivity and Born charges with their ground state (6 atoms, 243 k-points, further k-points of its own for the field's response): 26 s on 16 vCPUs (AMD EPYC)."]}}